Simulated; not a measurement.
{"material": "AlN with In on 25% of the cation sites, stress-free", "series": ["AlN with 12 X on cation sites, in a cell of 48 formula units, stress-free: the element X changes", "AlN with n In on cation sites, in a cell of 48 formula units, stress-free: the number n changes", "AlN with 12 In on cation sites, in a cell of 48 formula units, stress-free: the dopants' arrangement changes"], "method": "Plane-wave PAW DFT in our DFT code, with static nuclei, in a neutral periodic cell of 48 formula units, Al36In12N48. Structures were searched with the learned potential PET-MAD, which also proposed the steps, and relaxed on r²SCAN+rVV10's forces at the k-point (¼, ¼, ¼). Values in r²SCAN, PBEsol and LDA are each relaxed again in that functional, on its own lattice, and HSE06's are single points on the r²SCAN+rVV10 structures. Energies, gaps and charges are taken on four k-points that include Γ, after a search for lower electronic states, which also tries spin in the main method, and in the others if the gap is narrow. A gap is between the last filled and the first empty level there, a defect's included. The smooth cutoff is centred at 570 eV, or 510 eV in HSE06. The cell's size and c/a are free, and it keeps its hexagonal or cubic shape. The cations are in one fixed quasi-random arrangement. Coordinations are Hoppe's effective ones, with their weighted bond lengths. The layered structure is the wurtzite's own cell, relaxed with each column's mean buckling held at zero, so it needn't be a minimum. Rock salt and zinc blende have a quasi-random arrangement of their own. Two cells' levels are lined up by the mean electrostatic potential at their N atoms. There is no vibrational, surface or interface energy.", "known_errors": ["The checks against measurements give mean differences, for r²SCAN+rVV10 unless another method is named. Our marks were set beforehand. A value's is in brackets, and changes between compositions or stresses have to be within 50% of their size, with 80% going the right way.", "The lattice constant a, against AlScN and GaScN films: 0.8% off on 13 values (mark 1%); the changes are 31% off; 9 of 9 go the right way. This met our marks.", "The ratio c/a, against AlScN, AlBN, GaScN and ZnMgO films: 0.9% off on 20 values (mark 1.5%); the changes are 33% off; 12 of 12 go the right way. This met our marks.", "The HSE06 gap, against AlScN, AlBN, AlYN and ZnMgO films: 12% off on 13 values (mark 10%); the changes are 39% off; 7 of 8 go the right way. This missed our marks.", "The dopant's share past which rock salt is lower than wurtzite, against where it first appears in films: 33% off on 4 values (mark 25%). This missed our marks. It's 49% against 35 to 40% in AlScN, 37% against 58% in ZnMgO, and 19% against 30% in AlCrN.", "Other dopants weren't checked, nor the effects of vacancies or strain.", "VASP's r²SCAN+rVV10 differs by 1% on 7 energies (of 339 meV per formula unit on average).", "In undoped crystals, on 33 energies (of 350 meV per formula unit on average), the differences from the RPA are 3% for r²SCAN+rVV10, 5% for r²SCAN, 9% for PBEsol, 6% for LDA and 4% for HSE06.", "A doped cell's stress-free phases are searched twice, the second time harder. So a lower form may remain.", "Another quasi-random arrangement of the dopants changed 36 energies between phases by 5% on average, and 27 meV per formula unit at most."], "energy_over_the_wurtzite_phase_meV_per_formula_unit": {"layered hexagonal (held flat)": {"r²SCAN+rVV10": 331.4, "r²SCAN": 340.6, "PBEsol": 300.3, "LDA": 306.1, "HSE06": 333.4, "methods_agree_on_the_sign": "yes"}, "rock salt": {"r²SCAN+rVV10": 515.6, "r²SCAN": 561.2, "PBEsol": 443.5, "LDA": 443.2, "HSE06": 534.6, "methods_agree_on_the_sign": "yes"}, "zinc blende": {"r²SCAN+rVV10": 34.5, "r²SCAN": 35.0, "PBEsol": 29.7, "LDA": 29.0, "HSE06": 38.5, "methods_agree_on_the_sign": "yes"}}, "lowest_of_these": {"r²SCAN+rVV10": "wurtzite", "r²SCAN": "wurtzite", "PBEsol": "wurtzite", "LDA": "wurtzite", "HSE06": "wurtzite"}, "changes": {"from": "AlN, stress-free", "the layered hexagonal (held flat) phase's energy over the wurtzite phase's, in meV per formula unit": {"r²SCAN+rVV10": 114.0, "r²SCAN": 113.2, "PBEsol": 115.6, "LDA": 124.9, "HSE06": 117.5, "methods_agree_on_the_sign": "yes"}, "the rock salt phase's energy over the wurtzite phase's, in meV per formula unit": {"r²SCAN+rVV10": 214.7, "r²SCAN": 219.0, "PBEsol": 234.8, "LDA": 249.2, "HSE06": 244.2, "methods_agree_on_the_sign": "yes"}, "the zinc blende phase's energy over the wurtzite phase's, in meV per formula unit": {"r²SCAN+rVV10": -13.4, "r²SCAN": -13.3, "PBEsol": -14.8, "LDA": -16.1, "HSE06": -13.8, "methods_agree_on_the_sign": "yes"}, "the wurtzite phase's gap, in eV": {"r²SCAN+rVV10": -1.97, "r²SCAN": -1.97, "PBEsol": -1.71, "LDA": -1.83, "HSE06": -1.93, "methods_agree_on_the_sign": "yes"}, "the wurtzite phase's last filled and first empty levels, in eV": {"HSE06": [0.48, -1.45]}}, "phases": {"wurtzite": {"search": "PET-MAD relaxed 51 starts, of which 51 kept this phase, and r²SCAN+rVV10 refined 2.", "r²SCAN+rVV10": {"a_A": 3.207, "c_A": 5.16, "c_over_a": 1.609, "mean_u": 0.3805, "least_and_most_buckling_of_a_column_A": [0.42, 0.72], "volume_per_cation_site_A3": 22.98, "by_element": {"Al": {"coordination": 4.0, "bond_A": 1.904, "bader_charge_e": 2.5}, "In": {"coordination": 4.0, "bond_A": 2.124, "bader_charge_e": 1.55}, "N": {"coordination": 3.7, "bond_A": 1.933, "bader_charge_e": -2.26}}}, "r²SCAN": {"a_A": 3.212, "c_A": 5.168}, "PBEsol": {"a_A": 3.213, "c_A": 5.171}, "LDA": {"a_A": 3.187, "c_A": 5.131}, "gap_eV": {"r²SCAN+rVV10": 2.92, "r²SCAN": 2.93, "PBEsol": 2.4, "LDA": 2.59, "HSE06": 3.7}}, "layered hexagonal (held flat)": {"r²SCAN+rVV10": {"a_A": 3.39, "c_A": 4.412, "c_over_a": 1.301, "mean_u": 0.5, "least_and_most_buckling_of_a_column_A": [0.0, 0.0], "volume_per_cation_site_A3": 21.96, "by_element": {"Al": {"coordination": 4.2, "bond_A": 1.951, "bader_charge_e": 2.51}, "In": {"coordination": 4.7, "bond_A": 2.157, "bader_charge_e": 1.64}, "N": {"coordination": 4.1, "bond_A": 1.986, "bader_charge_e": -2.3}}}, "r²SCAN": {"a_A": 3.394, "c_A": 4.425}, "PBEsol": {"a_A": 3.399, "c_A": 4.417}, "LDA": {"a_A": 3.373, "c_A": 4.376}, "gap_eV": {"r²SCAN+rVV10": 2.26, "r²SCAN": 2.27, "PBEsol": 1.77, "LDA": 1.98, "HSE06": 3.02}, "last_filled_and_first_empty_levels'_shifts_from_the_wurtzite_phase_eV": {"HSE06": [0.92, 0.24]}}, "rock salt": {"search": "PET-MAD relaxed 51 starts, of which 51 kept this phase, and r²SCAN+rVV10 refined 2.", "r²SCAN+rVV10": {"a_A": 4.221, "volume_per_cation_site_A3": 18.81, "by_element": {"Al": {"coordination": 5.7, "bond_A": 2.059, "bader_charge_e": 2.53}, "In": {"coordination": 5.9, "bond_A": 2.209, "bader_charge_e": 1.73}, "N": {"coordination": 5.6, "bond_A": 2.087, "bader_charge_e": -2.33}}}, "r²SCAN": {"a_A": 4.228}, "PBEsol": {"a_A": 4.229}, "LDA": {"a_A": 4.194}, "gap_eV": {"r²SCAN+rVV10": 3.71, "r²SCAN": 3.68, "PBEsol": 2.93, "LDA": 2.99, "HSE06": 4.37}, "last_filled_and_first_empty_levels'_shifts_from_the_wurtzite_phase_eV": {"HSE06": [0.58, 1.25]}}, "zinc blende": {"search": "PET-MAD relaxed 51 starts, of which 51 kept this phase, and r²SCAN+rVV10 refined 2.", "r²SCAN+rVV10": {"a_A": 4.514, "volume_per_cation_site_A3": 23.0, "by_element": {"Al": {"coordination": 4.0, "bond_A": 1.904, "bader_charge_e": 2.49}, "In": {"coordination": 4.0, "bond_A": 2.124, "bader_charge_e": 1.52}, "N": {"coordination": 3.7, "bond_A": 1.933, "bader_charge_e": -2.25}}}, "r²SCAN": {"a_A": 4.522}, "PBEsol": {"a_A": 4.523}, "LDA": {"a_A": 4.486}, "gap_eV": {"r²SCAN+rVV10": 2.72, "r²SCAN": 2.72, "PBEsol": 2.21, "LDA": 2.4, "HSE06": 3.48}, "last_filled_and_first_empty_levels'_shifts_from_the_wurtzite_phase_eV": {"HSE06": [0.02, -0.2]}}}, "r²SCAN+rVV10_structure_of_the_wurtzite_phase": {"cell_A": [[9.621, 0.0, 0.0], [0.0, 11.11, 0.0], [0.0, 0.0, 10.319]], "fractional_positions": {"Al": "0.9978 0.0038 0.9974; 0.1574 0.2533 0.0036; 0.9980 0.1630 0.2480; 0.1614 0.4135 0.2459; 0.9932 0.0022 0.4999; 0.1539 0.2535 0.4962; 0.9944 0.1677 0.7488; 0.1545 0.4147 0.7539; 0.9976 0.4987 0.9956; 0.0000 0.6698 0.2534; 0.1578 0.9216 0.2570; 0.9953 0.4998 0.5039; 0.1553 0.7536 0.5010; 0.9916 0.6648 0.7452; 0.1560 0.9179 0.7457; 0.3280 0.1725 0.2578; 0.5028 0.4110 0.2533; 0.5085 0.2494 0.4916; 0.3309 0.4953 0.0053; 0.5058 0.7468 0.9965; 0.5046 0.9216 0.2577; 0.5092 0.7521 0.5068; 0.5073 0.9136 0.7455; 0.8368 0.2495 0.9944; 0.6717 0.1616 0.2589; 0.6750 0.9976 0.5000; 0.8347 0.2487 0.5039; 0.6752 0.1627 0.7406; 0.8375 0.4162 0.7495; 0.6696 0.5038 0.9964; 0.8370 0.7485 0.9946; 0.8400 0.9179 0.2526; 0.6747 0.5014 0.5065; 0.8351 0.7507 0.5036; 0.6766 0.6706 0.7507; 0.8386 0.9158 0.7454", "In": "0.1554 0.7490 0.9997; 0.3315 0.9968 0.0069; 0.5073 0.2532 0.0092; 0.3328 0.9985 0.4934; 0.3274 0.1665 0.7440; 0.5062 0.4148 0.7482; 0.3347 0.6689 0.2495; 0.3284 0.4959 0.4934; 0.3307 0.6717 0.7489; 0.6741 0.9956 0.0003; 0.8371 0.4129 0.2497; 0.6706 0.6710 0.2496", "N": "0.9999 0.0023 0.1863; 0.1603 0.2488 0.1905; 0.9951 0.1648 0.4358; 0.1423 0.4116 0.4285; 0.9968 0.0057 0.6853; 0.1441 0.2577 0.6812; 0.9991 0.1683 0.9369; 0.1624 0.4163 0.9418; 0.0145 0.5115 0.1802; 0.1516 0.7620 0.2045; 0.9954 0.6632 0.4408; 0.1441 0.9131 0.4384; 0.9984 0.5008 0.6899; 0.1434 0.7574 0.6860; 0.9820 0.6540 0.9277; 0.1494 0.9255 0.9270; 0.3313 0.0032 0.2191; 0.5034 0.2433 0.2158; 0.3285 0.1879 0.4418; 0.5213 0.4139 0.4378; 0.3324 0.9788 0.6993; 0.5174 0.2377 0.6735; 0.3183 0.1784 0.9490; 0.5011 0.4335 0.9506; 0.3333 0.4806 0.1931; 0.5019 0.7721 0.1765; 0.3335 0.6871 0.4591; 0.5207 0.9095 0.4390; 0.3138 0.4887 0.6964; 0.5200 0.7536 0.6881; 0.3444 0.6581 0.9582; 0.5011 0.9016 0.9262; 0.6709 0.9992 0.2076; 0.8321 0.2320 0.1805; 0.6740 0.1630 0.4428; 0.8336 0.4143 0.4568; 0.6726 0.9975 0.6879; 0.8346 0.2512 0.6888; 0.6823 0.1721 0.9228; 0.8333 0.4148 0.9399; 0.6530 0.4928 0.1781; 0.8512 0.7597 0.1808; 0.6704 0.6653 0.4557; 0.8359 0.9138 0.4399; 0.6864 0.5100 0.6896; 0.8353 0.7532 0.6877; 0.6716 0.6680 0.9395; 0.8526 0.9073 0.9297"}}, "run_times": ["one phase's search with PET-MAD, and its r²SCAN+rVV10 relaxations in our DFT code, 3 runs (96 atoms): 173 to 258 s each on 4 vCPUs (AMD EPYC).", "one phase's search with PET-MAD, and its r²SCAN+rVV10 relaxations in our DFT code, 3 runs (96 atoms): 105 to 158 s each on 8 vCPUs (AMD EPYC).", "one route's r²SCAN+rVV10 relaxations and elastic bands in our DFT code, with starts and steps from PET-MAD (96 atoms): 611 s on 4 vCPUs (AMD EPYC).", "r²SCAN+rVV10 single points in our DFT code, with a search for lower electronic states and Bader charges (96 atoms): 281 s on 8 vCPUs (AMD EPYC).", "the phases, bands and saddle relaxed again in r²SCAN, in our DFT code, with steps from PET-MAD (96 atoms): 488 s on 4 vCPUs (AMD EPYC).", "r²SCAN single points in our DFT code, with a search for lower electronic states (96 atoms): 67 s on 8 vCPUs (AMD EPYC).", "the phases, bands and saddle relaxed again in PBEsol, in our DFT code, with steps from PET-MAD (96 atoms): 392 s on 4 vCPUs (AMD EPYC).", "PBEsol single points in our DFT code, with a search for lower electronic states (96 atoms): 47 s on 8 vCPUs (AMD EPYC).", "the phases, bands and saddle relaxed again in LDA, in our DFT code, with steps from PET-MAD (96 atoms): 330 s on 4 vCPUs (AMD EPYC).", "LDA single points in our DFT code, with a search for lower electronic states (96 atoms): 52 s on 8 vCPUs (AMD EPYC).", "HSE06 single points in our DFT code, with a search for lower electronic states (96 atoms): 37 s on one H200."]}